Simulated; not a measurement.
{"formula": "CdCr2S4", "space_group": "Fd-3m", "property": "relaxed structure and ground state", "method": {"name": "PBEsol", "program": "dft", "in_general": "The crystal is relaxed with density functional theory in a plane-wave PAW code, using PBEsol, a GGA functional, with spin. DFT starts from a learned potential's guess (PET-MAD or PET-OMat) where that lies near the starting structure, and from the starting structure too where the guess goes far. A few collinear magnetic orders are tried wherever a moment survives, and the relaxation keeps the starting symmetry unless such an order lowers it. All this is at 0 K, for perfectly ordered crystals, without zero-point energy, spin–orbit coupling, a Hubbard U or long-range dispersion forces."}, "values": {"volume_Å3_per_atom": 18.67, "density_g_per_cm3": 4.38, "formation_energy_eV_per_atom": -0.703, "band_gap_eV": 0.19, "least_direct_gap_eV": 0.59, "magnetic_order": "ferromagnetic", "net_spin_moment_μB_per_formula_unit": 6.0, "largest_atomic_spin_moment_μB": 2.66}, "structure": {"origin_choice": 2, "cell": {"a": 10.15}, "sites": [["Cd", "8a", 0.125, 0.125, 0.125], ["Cr", "16d", 0.5, 0.5, 0.5], ["S", "32e", 0.266, 0.266, 0.266]], "relaxed_in": "PBEsol", "starting_structure": "a measured one from the Crystallography Open Database", "before_relaxation": {"space_group": "Fd-3m", "origin_choice": 2, "cell": {"a": 10.217}, "sites": [["Cd", "8a", 0.125, 0.125, 0.125], ["Cr", "16d", 0.5, 0.5, 0.5], ["S", "32e", 0.2643, 0.2643, 0.2643]]}}, "measured": ["Measured at an unlisted temperature: a = 10.217 Å (Physik (Berlin) 180, 244, 1992; COD 1541138). The relaxed volume is 1.9% smaller. In the measured cell, the relaxed fractional coordinates put every atom within 0.03 Å of its measured place."], "notes_on_the_results": {"notes": ["Relaxed CdCr₂S₄: space group Fd-3m, 14 atoms in the primitive cell, 18.67 Å³ per atom, 4.38 g/cm³", "Neighbours: Cd has 4 S at 2.48 Å [CdS₄ tetrahedron]. Cr has 6 S at 2.39 Å [CrS₆ octahedron, angles 82 to 98°]. S has 3 Cr at 2.39 Å and 1 Cd at 2.48 Å. The shortest Cr–Cr distance is 3.59 Å.", "Formation energy: −0.703 eV per atom, from hcp Cd (space group P6_3/mmc), bcc Cr (space group Im-3m) and orthorhombic S₈ (space group Fddd).", "Magnetism: ferromagnetic, with a net moment of 6.00 μB per formula unit (μ₀M = 0.535 T). The moments within atomic spheres, whose radii are about 0.4 of each atom's shortest bond and so grow with it, are Cr 2.66, S −0.04 μB.", "This is the lowest state found from six collinear starts. On the structure relaxed from parallel spins, rougher runs with fewer k-points give the states these energies in meV per Cr, by the share of Cr–Cr pairs that are opposed: parallel, 0; 1/4 at 3.59 Å and half at 6.22 Å, +4.9; 1/3 at 3.59 Å and 2/3 at 6.22 Å, +5.7; 2/3 at 3.59 Å and 1/3 at 6.22 Å, +31. With each relaxed and with the full k-points, the best other state lies 2.5 meV per Cr higher. The gap depends on that small lead: on the k-points of the final runs in PBEsol, the opposed order at +2.5 meV per Cr has a gap about 0.7 eV wider than this one's. The list leaves out further states, from +46 up.", "Band gap (PBEsol): 0.19 eV, from the top of the valence bands at a point near k = (0.63, 0.63, 0) in the majority spin to the bottom of the conduction bands at Γ in the other. The least direct gap within one spin is 0.59 eV, at Γ. Here k is in the reciprocal axes of the conventional cell."]}, "run_times": {"this_calculation": ["PBEsol single point, 8 runs: from 5 s (14 atoms, 4×4×4 k-mesh, light settings) to 37 s (28 atoms, 32 k-points, spin-polarised, light settings) on 4 vCPUs, summing to 3.1 min.", "PBEsol single point, 2 runs (28 atoms, 108 k-points, spin-polarised): 47 to 77 s each on 16 vCPUs (AMD EPYC).", "PBEsol relaxation (14 atoms, 4×4×4 k-mesh, spin-polarised, 4 steps): 24 s on 4 vCPUs (Intel Xeon).", "PBEsol relaxation, 2 runs (28 atoms, spin-polarised, 5 steps): 61 s (36 k-points) and 94 s (32 k-points) on 16 vCPUs.", "PBEsol single point with band energies, 2 runs (14 atoms, 6×6×6 k-mesh, spin-polarised): 32 s (bands at 33 k-points) and 33 s (bands at 11 k-points) on 4 vCPUs (AMD EPYC).", "Together these used 93 vCPU-minutes."]}}